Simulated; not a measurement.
{"formula": "AgCuCr2O4", "space_group": "P-6m2", "property": "refractive index and optical absorption", "method": {"name": "r²SCAN+U by independent particles, moved to HSE06's gap, without excitons, local fields, phonons or spin–orbit coupling", "program": "dft", "known_error": "We have no test on magnets, and in our tests on 54 other crystals with direct gaps over 1.2 eV, it missed the refractive index measured below the gap by 3% on average."}, "notes": ["In a magnet one shift for all transitions is crude, and those within an ion's own shell, which colour many such crystals, are missing. Its magnetic order, with its orbitals, has less symmetry than the given structure, and so adds to any difference between polarisations. Domains, or warmth, would average that part out.", "The onsets share the error of HSE06's gap. In our tests on 44 magnetic insulators of 3d metals, HSE06 missed the measured gap, mostly an edge of absorption, by 0.7 eV on average, and was usually too wide.", "The remaining notes are on the crystal's structure and ground state.", "In our tests on oxides, the gap in r²SCAN with a U missed measured ones by 0.5 eV on average, and was about as often too wide as too narrow.", "r²SCAN+U can choose the wrong magnetic order, or give one to a crystal that really has none."], "caution": "Some of these results are doubtful; see the notes after them.", "values": {"refractive_index_at_long_wavelengths": 2.43, "electronic_permittivity": 5.91, "refractive_index_at_589_nm": 2.58, "refractive_index_at_589_nm_by_polarisation": {"across c": 2.63, "along c": 2.46}, "birefringence_at_long_wavelengths": 0.141, "birefringence_at_589_nm": 0.173, "abbe_number": 12, "onset_of_direct_absorption_at_1_per_μm_eV": 2.94, "onset_above_band_gap_eV": 0.22, "onset_of_direct_absorption_at_10_per_μm_eV": 3.67, "direct_absorption_at_589_nm_per_μm": 0, "efficiency_of_an_ideal_solar_cell_0.5_μm_thick_by_direct_absorption_percent": 3.9}, "structure": {"cell": {"a": 2.978, "c": 11.902}, "sites": [["Ag", "1a", 0, 0, 0], ["Cu", "1d", "1/3", "2/3", 0.5], ["Cr", "2i", "2/3", "1/3", 0.2608], ["O", "2g", 0, 0, 0.1763], ["O", "2h", "1/3", "2/3", 0.3457]], "relaxed_in": "r²SCAN+U (U = 1 eV on Cr)", "starting_structure": "a calculated one from the Open Quantum Materials Database"}, "ground_state": {"method": "r²SCAN+U", "program": "dft", "energy_above_hull_meV_per_atom": 0, "magnetic_order": "antiferromagnetic"}, "notes_on_the_results": {"notes": ["Every transition is moved up by 1.06 eV, which makes the least direct gap 2.81 eV, as in HSE06. The band gap in HSE06 is 2.71 eV, and without phonons nothing is absorbed between the two.", "The transition across r²SCAN+U's least direct gap is forbidden or nearly so: its Kane energy 2|p|²/m is under 0.01 eV. The first transition at that point whose mean Kane energy is 1 eV or more lies 1.48 eV higher.", "Some polarisation reaches 1 per μm at 2.89 eV, and at 3.54 eV all of them do, a spread of 0.66 eV. By axis, it is first reached at 3.41 eV across c and 2.89 eV along c. In between, the strongest absorption falls back to 0.80 per μm, at 3.38 eV.", "Up to 10 eV, the mean ε₂, smoothed by 0.1 eV, has peaks of 9.0 at 4.5 eV and 7.5 at 6.7 eV.", "Sunlight (AM1.5G) offers 3.9 mA/cm² above the band gap of 2.71 eV, of which a film 500 nm thick on a mirror, with no reflection at its front, absorbs 1.8 by direct transitions. With only the radiative loss of a perfect absorber with that gap, a film's efficiency would be 3.9%.", "The order of its spins splits polarisations that the given structure makes alike, so the spread of the onsets is unsure, and the birefringence may owe something to that order.", "The remaining notes are on the crystal's structure and ground state.", "In its magnetic order, a distortion strains the crystal by up to 0.3% and shifts atoms by up to 0.01 Å, which is averaged out in the structure that is given."]}, "run_times": {"this_property": ["HSE06 single point with band energies (32 atoms, 20 k-points, bands at 9 k-points, spin-polarised): 5.0 min on 16 vCPUs (AMD EPYC).", "r²SCAN+U single point with independent-particle optics (32 atoms, 192 k-points, 305 bands, k·p interpolation between the k-points, spin-polarised): 5.0 min on 16 vCPUs (AMD EPYC).", "r²SCAN+U single point with independent-particle optics (32 atoms, 192 k-points, 1 k-point for the optics, 84 empty bands, spin-polarised): 3.2 min on 16 vCPUs (AMD EPYC).", "Together these used 3.5 vCPU-hours."]}}